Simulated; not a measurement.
{"formula": "SrPd2Al9", "space_group": "P6/mmm", "property": "optical response and colour of a metal", "method": {"name": "r²SCAN", "program": "dft", "known_error": "In our tests on 21 metals, its reflectance near 633 nm missed the measured one by 4 percentage points in the median, but by 19 to 28 in copper, TiN and AuAl₂, and in an earlier test by 38 in VN."}, "notes": ["The spectrum is that of independent particles, without local fields or spin–orbit coupling. The free electrons' damping isn't calculated, but taken as 0.1 eV. The transitions between bands are smeared by 0.1 eV, and their lifetimes, which would smooth peaks and dips, are left out.", "A reflectance is a flat surface's at normal incidence, and the colour is that of its mirror reflection in daylight. They and ε are means over polarisations. The film is free-standing and has that mean ε, and the sunlight is AM1.5G. The sphere is far smaller than the wavelength, and a value for a range is a mean over photon energy.", "The lowest plasmon is taken as the first energy at which ε₁ rises through zero with an ε₂ under 2, or under 5 if that zero is sharp. The strongest peak of energy loss can lie far higher. Over 8 eV ε₁ often grazes zero, so the plasmon can be many eV wide, and another zero could have counted. Its energy hasn't been tested against measurement."], "values": {"unscreened_plasma_energy_of_free_electrons_eV": 4.18, "least_unscreened_plasma_energy_over_polarisations_eV": 3.92, "polarisation_of_plasmon_and_onset": "along c", "lowest_plasmon_eV": 14.65, "interband_onset_eV": null, "reflectance_percent": {"450 nm": 67, "550 nm": 65, "633 nm": 64, "650 nm": 63}, "permittivity_at_633_nm": {"ε1": 1.5, "ε2": 43}, "interband_ε2": {"0.5 eV": 72, "0.75 eV": 35, "1 eV": 25, "1.25 eV": 26, "1.5 eV": 34, "2 eV": 42, "3 eV": 17, "5 eV": 3.9}, "colour_CIELAB": {"L*": 85, "a*": -1, "b*": -1, "C*": 1}, "sunlight_absorbed_by_an_opaque_piece_percent": 36, "daylight_through_a_10_nm_film_percent": 11, "width_of_hyperbolic_range_eV": 0.0, "absorption_of_a_small_sphere_in_water_um2_per_um3": {"400 to 700 nm": 9.3, "700 to 1350 nm": 4.0}, "mean_interband_ε2_from_800_to_2500_nm": 34}, "structure": {"cell": {"a": 8.119, "c": 4.011}, "sites": [["Sr", "1a", 0, 0, 0], ["Pd", "2c", "1/3", "2/3", 0], ["Al", "3f", 0.5, 0, 0], ["Al", "6m", 0.2076, 0.4152, 0.5]], "relaxed_in": "r²SCAN", "starting_structure": "a calculated one from the Alexandria database"}, "ground_state": {"method": "r²SCAN", "program": "dft", "energy_above_hull_meV_per_atom": 74, "magnetic_order": "none"}, "notes_on_the_results": {"notes": ["The free electrons' plasma energy is 4.18 eV (3.9 across c and 4.7 along c). The plasmon is given for light polarised along c, where the crystal conducts best. That polarisation's ε₁ first rises through zero at 1.05 eV, but with an ε₂ of 20 that is too damped to count as a plasmon. The lowest zero that is sharp, or has little loss, is the plasmon at 14.65 eV.", "Up to 8 eV, the mean ε₂ of the transitions between bands has a local peak of 42 at 2.0 eV. For light polarised along c, the ε₂ of the transitions between bands is already over 1 at 0.3 eV, the lowest energy that is looked at, so no onset is given. A clear window, in which it stays under 1 just above the plasmon, is looked for only where the plasmon lies under 5 eV.", "At 633 nm, by axis, ε is 3.0 + 49i across c and −1.4 + 29i along c. Depending on the polarisation, it reflects 66% across c and 60% along c, a contrast of 6 points.", "The absorption of a small sphere of it in water has no strong, clear peak between 0.5 and 5 eV, but rises to 134 μm² per μm³ by 5 eV. The sphere's plasmon needs ε₁ near −3.5 and a small ε₂.", "From 1.92 eV to 1.99 eV, ε₁ is negative for one polarisation and positive for another. But to count as hyperbolic it has to be larger in size than ε₂ in both, and no such range is 0.05 eV wide. Within that stretch it comes nearest at 1.96 eV, where ε is 2.9 + 49i across c and −1.5 + 29i along c.", "The remaining notes are on the crystal's structure and ground state.", "Another structure of this formula, one from Alexandria in space group I4_1/amd, lies 51 meV per atom below the crystal."]}, "run_times": {"this_property": ["r²SCAN single point with independent-particle optics (12 atoms, 297 k-points, 121 bands, k·p interpolation between the k-points): 1.8 min on 4 vCPUs (Intel Xeon)."]}}